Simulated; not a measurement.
{"property": "adsorption energy", "adsorbate": "MoOCl4", "adsorbate_name": "tetrachlorooxomolybdenum", "adsorbate_formula": "Cl4MoO", "surface": "bare Cu(111)", "series": ["Adsorption of compounds of Mo on bare Cu(111), changing the ligands", "Adsorption of MoOCl4 on the close-packed faces of bare metals, changing the metal", "Adsorption of MoOCl4 on the metals, nitrides and oxides that meet in selective deposition, changing the surface"], "definition": "The energy of the slab with one adsorbate, less those of the relaxed clean slab and the free adsorbate, so that a negative one means binding. It has no zero-point, thermal or spin–orbit term.", "method": "Plane-wave PAW DFT, with a dipole correction and Gaussian smearing of 0.2 eV, extrapolated to none. r²SCAN+rVV10 relaxed the slabs at a cutoff of 570 eV with a shifted 2×2 mesh, and their energies are single points with a shifted 4×4 mesh. rev-vdW-DF2 and vdW-DF2 each relaxed the lowest structure and its references again, with no search of its own (so a looser form may be lower in it) and with the slab scaled to its own lattice, at 510 eV (570 for vdW-DF2). The free adsorbate is in a box, at Γ with 0.01 eV of smearing. The DFT code's cutoffs are the middle of a smooth edge, and its single points have its search for lower electronic states. The slab's runs have no spin, and that with the adsorbate was tested for a magnetic state.", "slab": "The slab was cut from the bulk crystal, with 4 atomic layers. The lowest 2 are held at the bulk's places. Its cell has 64 Cu, and one adsorbate on one side, which is 1.14 per nm².", "search": "The learned potential PET-MAD with D3 and another learned potential proposed poses from 208 starts and 48 further moves. DFT took a few steps in 10 trials, and went on to relax 3. The search was for the whole molecule, and didn't look for its reactions, whose products may lie much lower. Starts were put in contact, so a barrier may lie between the gas and a structure here.", "known_errors": "Against 16 measured energies of NH₃ and small organic molecules on Cu, Ag, Au and Pt, r²SCAN+rVV10 failed our check. It missed them by 0.22 eV on average (31% of their mean), always binding too strongly, and changes between like cases by 0.22 eV (42%). The other methods' errors in the energies were 11% in rev-vdW-DF2, 34% in vdW-DF2 and 55% in RPBE (4 cases). None of those adsorbates had Cl or Mo. Against the RPA on its own structures, on Cu, Ru, Mo and TiN, r²SCAN+rVV10 bound molecules more strongly by 0.42 eV on average (44%, in 38 cases), and atoms and radicals by 0.45 eV (12%, in 17). rev-vdW-DF2 did so by 21% and 13%. In 70 random cases, two searches that were at least as thorough as this one differed by over 0.05 eV in five (by up to 1.2 eV, or about 50%), and in a sixth only one of them found a minimum with the molecule whole. So a lower structure is missed in a few per cent or more. In 25 cases, 1.3 to 2 times the area moved the energy by 0.02 eV on average (1%), and 0.19 at most. On ten metallic faces two more held layers moved CO's and O's energies by 0.06 eV on average (2%), and by 0.13 at most.", "adsorption_energy_eV": {"r²SCAN+rVV10": -3.01, "rev-vdW-DF2": -2.32, "vdW-DF2": -1.7}, "agreement": "The 3 functionals agree on the sign. They span 1.31 eV, or 44% of r²SCAN+rVV10's value.", "lower_product_from_another_start": {"about": "So in r²SCAN+rVV10 the whole adsorbate is at best metastable. The barrier to this wasn't calculated and may be high, and other products may lie lower.", "binding": "It is split into Cl3MoO (bonded to the surface's Cu) and Cl (bonded to the surface's Cu). Within the adsorbate 1 Mo–Cl bond opened.", "energy_from_the_same_zero_eV": {"r²SCAN+rVV10": -3.05, "rev-vdW-DF2": -2.31, "vdW-DF2": -1.45}}, "log10_of_the_desorption_rate_per_s": {"about": "Only an estimate, which takes the binding energy for the barrier. Its prefactor of 1e16 per second is assumed, and could be off by two or three powers of ten. Each 0.1 eV of error in the energy is about another, and r²SCAN+rVV10 mostly binds too strongly, so the true rate is probably higher, and may lie outside the range. A reaction may come first.", "150 °C": {"r²SCAN+rVV10": -20, "range_over_the_functionals": [-20, -4]}, "300 °C": {"r²SCAN+rVV10": -10, "range_over_the_functionals": [-10, 1]}}, "in_r²SCAN+rVV10": {"geometry": {"about": "A bond here is a distance within 0.4 Å of the sum of two covalent radii, or 0.3 Å with H.", "binding": "2 of its Cl are each bonded to 1 Cu of the surface; 2 of its Cl are each bonded to 2 Cu of the surface; its Mo is bonded to 1 Cu of the surface.", "bonds_to_the_surface": {"adsorbate Cl (which had bonds to 1 Mo) to surface Cu": {"ang": [2.35, 2.35, 2.44, 2.45, 2.55, 2.56], "bond_index_ICOBI": [0.16, 0.16, 0.12, 0.12, 0.1, 0.1]}, "adsorbate Mo (which had bonds to 4 Cl and 1 O) to surface Cu": {"ang": [3.08], "bond_index_ICOBI": [0.06]}}, "height_of_its_lowest_Cl_over_the_outermost_Cu_ang": 2.16, "its_most_changed_bonds_free_and_adsorbed_ang": {"Mo–Cl": [[2.289, 2.439], [2.289, 2.438], [2.289, 2.411], [2.289, 2.41]], "Mo–O": [[1.651, 1.646]]}, "largest_move_in_the_slab_but_for_H_ang": {"Cu": 0.1}, "shortest_distance_to_its_periodic_images_ang": 5.68}, "parts_of_the_energy_eV": {"straining_the_slab": 0.1, "straining_the_adsorbate": 0.57, "between_its_periodic_images_without_the_slab": -0.01, "joining_the_two_in_those_shapes": -3.67}, "rVV10's_term_within_the_whole_eV": -0.74, "bader_charges_e": {"net_on_the_adsorbate's_atoms": -1.03, "at_its_closest_bonds_before_and_after": {"adsorbate Cl (which had bonds to 1 Mo)": [-0.44, -0.56], "adsorbate Mo (which had bonds to 4 Cl and 1 O)": [2.39, 1.93], "surface Cu": [-0.03, 0.11]}}, "dipole_of_the_free_adsorbate_debye": 0.21, "work_function_clean_and_covered_eV": [4.93, 5.26], "d_band_centre_of_the_clean_site_from_the_fermi_level_eV": {"Cu": -2.6}, "vibrations": {"about": "Harmonic and unscaled. The slab is fixed but for atoms bonded to the adsorbate (unless 6.5 or more times as heavy as their partner), so some modes are partly the slab's. The zero-point change is with all of it fixed. The adsorbed list has only modes with over 12% of their kinetic energy on the adsorbate, so it may lack the Cu–Mo stretching against the surface, in which mostly the slab's lighter atom moves. Modes against the surface are rough, and those under 100 cm⁻¹ aren't listed.", "free_per_cm": [1054, 408, 406, 394, 307, 260, 259, 224, 175, 158, 157], "adsorbed_per_cm": [1050, 304, 303, 268, 246, 220, 217, 215, 210, 204, 195, 194, 188, 184, 166, 163, 159, 139, 139, 127, 127, 125, 123, 114, 100], "change_of_zero_point_energy_on_adsorption_eV": 0.0}, "structure": {"about": "In Å, from the slab's nearest atom, with z along the outward normal.", "cell_ang": [[10.07, 0.0, 0.0], [-5.035, 8.721, 0.0], [0.0, 0.0, 27.0]], "adsorbate": ["Mo 0.59 -1.82 2.82", "O 0.71 -1.89 4.46", "Cl 2.83 -1.19 2.09", "Cl -0.05 0.44 2.30", "Cl 1.17 -4.08 2.09", "Cl -1.69 -2.40 2.30"], "nearest_atoms_of_the_slab": ["Cu 0.00 0.00 0.00", "Cu -1.27 -2.20 0.00", "Cu 0.01 -4.42 -0.03", "Cu 2.56 -0.01 -0.03", "Cu 3.81 -2.21 -0.03", "Cu 2.55 -4.40 -0.04", "Cu 1.26 -2.20 -0.16", "Cu -3.78 -2.21 -0.09", "Cu -1.25 2.18 -0.09", "Cu -2.52 -4.40 -0.07", "Cu 1.28 2.18 -0.07", "Cu 1.27 -6.59 -0.11", "Cu 5.07 -0.01 -0.11", "Cu -2.53 -0.01 -0.10"]}}, "as_the_other_functionals_relaxed_it": {"rev-vdW-DF2": {"lattice_longer_by_percent": 1.3, "bond_from_its_Cl_to_Cu_ang": 2.38}, "vdW-DF2": {"lattice_longer_by_percent": 5.4, "binding": "2 of its Cl are each bonded to 1 Cu of the surface.", "bond_from_its_Cl_to_Cu_ang": 2.54}}, "orbital_levels_from_the_vacuum_eV": {"about": "An empty level within 1.2 eV of the vacuum is left out.", "r²SCAN+rVV10": {"free_adsorbate": {"highest_filled": -7.88, "lowest_empty": -6.22}}}, "runs_below": "They are those on the slab with its adsorbate, and any that ran out of memory. The references' had like inputs, and are left out with their warnings. The first steps were stopped after six on purpose, which the DFT code can call a failure.", "run_times": ["relaxations with a learned potential, and not DFT (70 atoms): 20 s on one shared H100.", "search for poses with the learned potential PET-MAD-S 1.6.0 and D3 (70 atoms): 1,213 s on 16 vCPUs (AMD EPYC).", "r²SCAN+rVV10 first steps from several poses in the DFT code, 3 runs (70 atoms): 464 to 1,038 s each on 8 vCPUs (AMD EPYC).", "r²SCAN+rVV10 relaxation, 2 runs (70 atoms): 177 to 297 s each on 8 vCPUs (AMD EPYC).", "r²SCAN+rVV10 forces at displaced structures, for vibrations, in the DFT code (70 atoms): 4,838 s on 8 vCPUs (AMD EPYC).", "r²SCAN+rVV10 single point (70 atoms): 823 s on 32 vCPUs (AMD EPYC).", "r²SCAN+rVV10 single point (70 atoms): 353 s on 16 vCPUs (AMD EPYC).", "rev-vdW-DF2 relaxation, 2 runs (70 atoms): 183 to 221 s each on 8 vCPUs (AMD EPYC).", "rev-vdW-DF2 single point, 2 runs (70 atoms): 84 to 98 s each on 16 vCPUs (AMD EPYC).", "vdW-DF2 relaxation, 2 runs (70 atoms): 386 to 416 s each on 8 vCPUs (AMD EPYC, Intel Xeon).", "vdW-DF2 single point, 2 runs (70 atoms): 115 to 125 s each on 16 vCPUs (AMD EPYC)."]}